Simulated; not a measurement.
{"formula": "Ni8Sn", "space_group": "I4/mmm", "property": "magnetocrystalline anisotropy and orbital moments", "method": {"name": "r²SCAN with spin–orbit coupling, in the projected form, by second variation, summed by tetrahedra, without the spins' canting", "program": "dft", "known_error": "On 20 ferromagnetic metals in our tests, given their measured structures and orders, it had the measured easy direction for 16 and the anisotropy constant within a factor of two for 10, but another order can reverse its sign. r²SCAN has no unique form for spins that can tilt. On 60 random magnets with small cells, in the DFT code but with smearing, older PAW data and coarser k-meshes, the spin–orbit part in its multicollinear form, which we trust less, differed from the projected form's by a median of 21%, and had the other sign for 6."}, "notes": ["The anisotropy is for 0 K, and includes the dipolar energy. We haven't tested the orbital moments against measurements.", "An element's sites are numbered as they come in the structure.", "The remaining notes are on the crystal's structure and ground state.", "r²SCAN can give a metal moments that are too large, or that the real one lacks, and can choose the wrong order."], "structure": {"cell": {"a": 7.576, "c": 3.593}, "sites": [["Ni", "8h", 0.3264, 0.3264, 0], ["Ni", "8i", 0.3412, 0, 0], ["Sn", "2a", 0, 0, 0]], "relaxed_in": "r²SCAN", "starting_structure": "a calculated one from the Alexandria database"}, "values": {"anisotropy_constant_MJ_per_m3": -0.5, "anisotropy_energy_meV_per_magnetic_atom": -0.04, "easy_plane_at_right_angles_to": "c", "direction_is_clear_of_the_k_point_error": true, "field_that_turns_it_out_of_the_plane_T": 2.5, "spin_magnetisation_T": 0.5, "orbital_moments_μB": {"spins along c": {"Ni1": 0.038, "Ni2": 0.042}, "spins along a": {"Ni1": 0.033, "Ni2": 0.047}}}, "ground_state": {"method": "r²SCAN", "program": "dft", "energy_above_hull_meV_per_atom": 54, "magnetic_order": "ferromagnetic"}, "notes_on_the_results": {"notes": ["Spin–orbit coupling is added to the collinear state by second variation. In r²SCAN the spin moments within atomic spheres are Ni1 0.55, Ni2 0.69 μB.", "The spins lie in the plane at right angles to c. Along c they cost 0.0399 meV per magnetic atom more, so K = −0.50 MJ/m³, to within about 0.07 from the k-points and how they are summed.", "In meV per magnetic atom, the energy along a less that along c is made of −0.0377 from spin–orbit coupling in second variation with smearing, −0.0027 from removing the smearing and +0.0005 from the dipolar fields between the atoms (without a sample's shape). Half the change in each element's spin–orbit energy is Ni −0.0343, Sn −0.0028. That splits what two elements cause together equally between them, and would add up to the first part if second order were exact.", "Orbital moments are means over a site's atoms, projected on orthogonalised (Löwdin) atomic orbitals, in second variation, and positive where parallel to the atom's spin.", "As a magnet it has no easy axis, and so no magnetic hardness.", "The dipolar part is summed over the spin density of the run without spin–orbit coupling. It leaves out each atom's field on itself, taking an atom to be all the points that lie nearest to it.", "In its projected form, r²SCAN sees the spin density only along the direction that is being tested, so a tilt of the spins away from that direction has no exchange field. Symmetry lets the spins cant when they lie along some of these directions. The projected form leaves out the energy of that canting, which can exceed the whole anisotropy, and reverse its sign.", "The finest k-mesh has 3,000 points. The directions' energies are summed on it by tetrahedra, which have no smearing but converge more slowly with the k-mesh. The density, the spin and orbital moments and the elements' shares have a Gaussian smearing of 0.1 eV. The PAW data and the cutoff, of 528 eV, are the defaults of the DFT code."]}, "run_times": {"this_property": ["r²SCAN single point (9 atoms, 375 k-points, spin-polarised): 19 s on 4 vCPUs (Intel Xeon).", "NumPy and SciPy, dipolar sum over the spin density: 4 s on 4 vCPUs (Intel Xeon).", "r²SCAN single point with force-theorem magnetic anisotropy, continued from the converged state (9 atoms, 375 k-points, 3,000-point k-mesh for the non-self-consistent bands, spin-polarised): 2.7 min on 4 vCPUs (Intel Xeon).", "Together these used 12 vCPU-minutes."]}}